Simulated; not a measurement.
{"formula": "ThMn2Ge2", "space_group": "I4/mmm", "property": "magnetic moments under pressure", "method": {"name": "r²SCAN, from cells of slightly less and more volume with the shape and atoms relaxed, at 0 K", "program": "dft", "known_error": "In our tests of r²SCAN on three strongly magnetic metals, the net moment's fall with pressure was within 12% of the measured one in two of them, but three times too small in YFe₂, and in 29 crystals whose d ln m/d ln V was 1 or more, another meta-GGA found no magnetic order in half, and typically differed by a factor of two in the rest."}, "notes": ["r²SCAN can give V, Cr or Mn moments that are too large, or that the real metal lacks, and may then make it far too soft. In one test, on ten metals in which a third or more of the atoms were of those elements and had at least 1 μB, three bulk moduli were 24 to 43% below the measured ones, and the rest within 18%.", "The values leave out spin–orbit coupling.", "The remaining notes are on the crystal's structure and ground state.", "r²SCAN can give a metal moments that are too large, or that the real one lacks, and can choose the wrong order.", "r²SCAN's large moments on Mn made several metals' volumes over 5% too large in our tests."], "structure": {"cell": {"a": 4.115, "c": 11.139}, "sites": [["Th", "2a", 0, 0, 0], ["Mn", "4d", 0, 0.5, 0.25], ["Ge", "4e", 0, 0, 0.3827]], "relaxed_in": "r²SCAN", "starting_structure": "a calculated one from the Materials Project"}, "values": {"log_moment_slope_with_log_volume": 0.69, "hydrostatic_bulk_modulus_GPa": 97.0}, "ground_state": {"method": "r²SCAN", "program": "dft", "energy_above_hull_meV_per_atom": 0, "magnetic_order": "antiferromagnetic"}, "notes_on_the_results": {"notes": ["With 2% less and more volume (steps of 0.02 in ln V), and the shape and atoms relaxed, in the same magnetic order, the pressure changes by +2.02 and −1.86 GPa, which is a bulk modulus of 97.0 GPa. Each 1% of volume changes a by 0.29% and c by 0.42%.", "The integral of the spin density's size, which is 1.64 μB per atom, changes by −1.42% when squeezed and by +1.36% when stretched, so d ln m/d ln V is 0.69."]}, "run_times": {"this_property": ["r²SCAN relaxation in a fixed cell, 5 runs (10 atoms, 432 k-points, spin-polarised): from 19 s (2 steps) to 25 s (3 steps) on 16 vCPUs (AMD EPYC), summing to 1.8 min."]}}